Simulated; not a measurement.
{"formula": "RbOH·H2O", "space_group": "Cmc2_1", "property": "Raman spectrum", "method": {"name": "harmonic modes at Γ, from force constants, Born charges and Raman tensors by perturbation theory in r²SCAN, with Placzek's formula for a powder's areas at 532 nm and 300 K, off resonance", "program": "The DFT code, with our own scripts for the modes, their symmetries and their areas", "known_error": "In our tests on 40 insulators, half of 110 measured Raman lines were met within 1.4%, and nine in ten within 7%; the line of largest area was the one that is measured strongest in 8 of 10 crystals (whose spectra we took from memory), and no efficiency was set against a measured one."}, "notes": ["Strongest means of largest area. Widths aren't calculated, and a narrow line may stand taller.", "Only a few kinds of bond are examined in naming a mode's motion, so it may also stretch others.", "Polar modes are given at their transverse frequencies, with only the Raman area that is scattered within about 15 cm⁻¹ of those. Their longitudinal and oblique waves scatter at other frequencies, and are left out of the lines, the total and the shares.", "Stability away from Γ wasn't calculated.", "The remaining notes are on the crystal's structure and ground state.", "The gap in r²SCAN is typically 20 to 30% too narrow, by our tests."], "caution": "Some of these results are doubtful; see the notes after them.", "values": {"lines_allowed_by_symmetry": 33, "strongest_line_cm-1": 3679, "strongest_line_percent_of_area": 29, "strongest_line_efficiency_1e-9_per_cm_per_sr": 52, "total_efficiency_1e-9_per_cm_per_sr": 180, "lines": [{"frequency_cm-1": 50, "symmetry": "A2", "area_percent_of_strongest": null, "kinetic_energy_and_motion": "Rb 80%, O 19%"}, {"frequency_cm-1": 59, "symmetry": "A1", "area_percent_of_strongest": 3, "kinetic_energy_and_motion": "Rb 81%, O 17%"}, {"frequency_cm-1": 67, "symmetry": "B2", "area_percent_of_strongest": "<1", "kinetic_energy_and_motion": "Rb 82%, O 17%"}, {"frequency_cm-1": 96, "symmetry": "A1", "area_percent_of_strongest": 13, "kinetic_energy_and_motion": "O 82%; shifts OH groups"}, {"frequency_cm-1": 115, "symmetry": "B1", "area_percent_of_strongest": 1, "kinetic_energy_and_motion": "O 66%, Rb 29%"}, {"frequency_cm-1": 119, "symmetry": "A2", "area_percent_of_strongest": "<1", "kinetic_energy_and_motion": "O 74%, Rb 20%"}, {"frequency_cm-1": 126, "symmetry": "B2", "area_percent_of_strongest": "<1", "kinetic_energy_and_motion": "O 69%, Rb 27%"}, {"frequency_cm-1": 143, "symmetry": "A1", "area_percent_of_strongest": 2, "kinetic_energy_and_motion": "O 78%, Rb 18%"}, {"frequency_cm-1": 160, "symmetry": "A1", "area_percent_of_strongest": 1, "kinetic_energy_and_motion": "O 81%, Rb 16%; shifts H₂O groups"}, {"frequency_cm-1": 161, "symmetry": "B2", "area_percent_of_strongest": 1, "kinetic_energy_and_motion": "O 80%, Rb 17%"}, {"frequency_cm-1": 184, "symmetry": "B2", "area_percent_of_strongest": 1, "kinetic_energy_and_motion": "O 89%; shifts OH groups"}, {"frequency_cm-1": 279, "symmetry": "A2", "area_percent_of_strongest": 10, "kinetic_energy_and_motion": "O 92%"}, {"frequency_cm-1": 280, "symmetry": "B1", "area_percent_of_strongest": 2, "kinetic_energy_and_motion": "O 91%; shifts OH groups"}, {"frequency_cm-1": 322, "symmetry": "A1", "area_percent_of_strongest": 9, "kinetic_energy_and_motion": "O 94%; shifts H₂O groups"}, {"frequency_cm-1": 348, "symmetry": "B2", "area_percent_of_strongest": "<1", "kinetic_energy_and_motion": "O 93%"}, {"frequency_cm-1": 649, "symmetry": "B2", "area_percent_of_strongest": 5, "kinetic_energy_and_motion": "H 94%; turns OH groups"}, {"frequency_cm-1": 681, "symmetry": "A1", "area_percent_of_strongest": "<1", "kinetic_energy_and_motion": "H 99%; turns OH groups"}, {"frequency_cm-1": 696, "symmetry": "B1", "area_percent_of_strongest": "<1", "kinetic_energy_and_motion": "H 97%; turns OH groups"}, {"frequency_cm-1": 726, "symmetry": "A2", "area_percent_of_strongest": "<1", "kinetic_energy_and_motion": "H 99%; turns OH groups"}, {"frequency_cm-1": 966, "symmetry": "A2", "area_percent_of_strongest": "<1", "kinetic_energy_and_motion": "H 98%; turns H₂O groups"}, {"frequency_cm-1": 967, "symmetry": "B1", "area_percent_of_strongest": "<1", "kinetic_energy_and_motion": "H 98%; turns H₂O groups"}, {"frequency_cm-1": 1068, "symmetry": "B2", "area_percent_of_strongest": "<1", "kinetic_energy_and_motion": "H 95%; turns H₂O groups"}, {"frequency_cm-1": 1068, "symmetry": "A1", "area_percent_of_strongest": 2, "kinetic_energy_and_motion": "H 95%; turns H₂O groups"}, {"frequency_cm-1": 1090, "symmetry": "B1", "area_percent_of_strongest": "<1", "kinetic_energy_and_motion": "H 99%; turns H₂O groups"}, {"frequency_cm-1": 1139, "symmetry": "A2", "area_percent_of_strongest": 5, "kinetic_energy_and_motion": "H 98%; turns H₂O groups"}, {"frequency_cm-1": 1745, "symmetry": "B2", "area_percent_of_strongest": "<1", "kinetic_energy_and_motion": "H 96%; bends H₂O groups"}, {"frequency_cm-1": 1749, "symmetry": "A1", "area_percent_of_strongest": 5, "kinetic_energy_and_motion": "H 96%; bends H₂O groups"}, {"frequency_cm-1": 2630, "symmetry": "B1", "area_percent_of_strongest": 8, "kinetic_energy_and_motion": "H 89%; stretches O–H antisymmetrically"}, {"frequency_cm-1": 2631, "symmetry": "A2", "area_percent_of_strongest": 95, "kinetic_energy_and_motion": "H 89%; stretches O–H antisymmetrically"}, {"frequency_cm-1": 2836, "symmetry": "B2", "area_percent_of_strongest": 14, "kinetic_energy_and_motion": "H 96%; stretches O–H symmetrically"}, {"frequency_cm-1": 2853, "symmetry": "A1", "area_percent_of_strongest": 61, "kinetic_energy_and_motion": "H 96%; stretches O–H symmetrically"}, {"frequency_cm-1": 3679, "symmetry": "A1", "area_percent_of_strongest": 100, "kinetic_energy_and_motion": "H 94%; stretches O–H"}, {"frequency_cm-1": 3704, "symmetry": "B2", "area_percent_of_strongest": 4, "kinetic_energy_and_motion": "H 94%; stretches O–H"}], "optical_modes_by_where_symmetry_allows_them": {"Raman": "7A2", "Raman and infrared": "10A1 + 6B1 + 10B2"}, "mean_electronic_permittivity": 2.31}, "structure": {"cell": {"a": 4.225, "b": 10.909, "c": 5.973}, "sites": [["Rb", "4a", 0, 0.1526, 0], ["O", "4a", 0, 0.1592, 0.4905], ["O", "4a", 0, 0.4666, 0.1015], ["H", "4a", 0, 0.4892, 0.2582], ["H", "8b", 0.1914, 0.1088, 0.5355]], "relaxed_in": "r²SCAN", "starting_structure": "a calculated one from the Materials Project"}, "ground_state": {"method": "r²SCAN", "program": "dft", "energy_above_hull_meV_per_atom": 0, "magnetic_order": "none"}, "notes_on_the_results": {"notes": ["Its lines under 50 cm⁻¹ aren't counted among the strongest, in the shares or in the efficiencies. They lie close to the laser's own line, and their areas go nearly as the inverse square of an unsure frequency. As calculated, and in percent of the strongest line above 50 cm⁻¹, the area is under 1 at 50 cm⁻¹.", "The line at 2631 cm⁻¹ is 95% as strong as the strongest, so a small error could make them change places.", "In the vibration at 3679 cm⁻¹, with the largest move of an atom taken as 0.1 Å, the first-order changes of length include 0.00 to +0.11 Å for O–H (0.97 to 1.01 Å long, and changing most at 0.97).", "For the three strongest lines above 50 cm⁻¹, the sites with at least 15% of the kinetic energy are: H1 (94%) in the A1 line at 3679 cm⁻¹; H2 (89%) in the A2 line at 2631 cm⁻¹; H2 (96%) in the A1 line at 2853 cm⁻¹. An element's sites are numbered in the structure's order."]}, "run_times": {"this_property": ["r²SCAN DFPT Γ-point phonons, permittivity and Born charges with their ground state (12 atoms, 80 k-points, further k-points of its own for the field's response): 17 s on 16 vCPUs (AMD EPYC).", "r²SCAN DFPT Raman tensors and χ⁽²⁾ with their ground state (12 atoms, 48 k-points, 144-point k-mesh for the density and further k-points of its own for the field's response): 21 s on 16 vCPUs (AMD EPYC).", "Together these used 10 vCPU-minutes."]}}